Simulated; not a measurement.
{"formula": "Ba3SeS2", "space_group": "Immm", "property": "band gap under pressure", "method": {"name": "r²SCAN+rVV10, from cells of slightly less and more volume with the shape and atoms relaxed, at 0 K", "program": "dft", "known_error": "In our tests of r²SCAN on nine mostly stiff crystals without moments, the gap's dE/d ln V was on average 1.0 eV from the measured one and its dE/dP 7 meV per GPa, though a soft crystal's error per GPa can be many times that."}, "notes": ["The remaining notes are on the crystal's structure and ground state.", "The gap in r²SCAN+rVV10 is typically 20 to 30% too narrow, by our tests."], "values": {"gap_slope_with_pressure_meV_per_GPa": -34.6, "gap_slope_with_log_volume_eV": 1.54, "least_direct_gap_slope_with_log_volume_eV": 2.3, "hydrostatic_bulk_modulus_GPa": 44.4}, "structure": {"cell": {"a": 4.568, "b": 6.471, "c": 13.714}, "sites": [["Ba", "2a", 0, 0, 0], ["Ba", "4i", 0, 0, 0.328], ["Se", "2d", 0.5, 0, 0.5], ["S", "4j", 0.5, 0, 0.166]], "relaxed_in": "r²SCAN+rVV10", "starting_structure": "a calculated one from the Alexandria database"}, "ground_state": {"method": "r²SCAN+rVV10", "program": "dft", "energy_above_hull_meV_per_atom": 6, "band_gap_eV": 2.39, "magnetic_order": "none"}, "notes_on_the_results": {"notes": ["With 2% less and more volume (steps of 0.02 in ln V), and the shape and atoms relaxed, the pressure changes by +0.93 and −0.85 GPa, which is a bulk modulus of 44.4 GPa. Each 1% of volume changes a by 0.33%, b by 0.34% and c by 0.33%.", "The r²SCAN+rVV10 gap changes by −32 meV when squeezed and by +30 meV when stretched, so dE/d ln V is 1.54 eV and dE/dP is −34.6 meV per GPa.", "The least direct gap changes by −48 meV when squeezed and by +44 meV when stretched, so its dE/d ln V is 2.30 eV and its dE/dP is −51.7 meV per GPa."]}, "run_times": {"this_property": ["r²SCAN+rVV10 relaxation in a fixed cell, 6 runs (6 atoms, 192 k-points): from 6 s (1 step) to 9 s (3 steps) on 16 vCPUs (AMD EPYC), summing to 45 s.", "r²SCAN+rVV10 single point with band energies, 3 runs (6 atoms, 48 k-points, bands at 46 k-points): 9 to 10 s each on 4 vCPUs (AMD EPYC), summing to 28 s.", "Together these used 14 vCPU-minutes."]}}